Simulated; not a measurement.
{"formula": "Cs3LiMg2Cl8", "space_group": "P-3m1", "property": "Bader charges", "method": {"name": "r²SCAN+rVV10, with Bader's analysis of the density", "program": "our DFT code", "known_error": "In our tests on over 100 crystals, our DFT code's and VASP's mean charges of an element differed by 0.01 e in the median, and by about 0.3 e at most, in perchlorates, where our DFT code's match a calculation with all the electrons."}, "notes": ["A Bader charge is not an oxidation state: in a salt it's usually smaller, and in an alloy it also counts how the atoms share the space.", "Our own script averages the atoms' charges, and gives any maximum of the density on a bond between two like atoms of a non-metal or metalloid to those atoms.", "The remaining notes are on the crystal's structure and ground state.", "The gap of a halide in r²SCAN+rVV10 is typically 25 to 35% too narrow, by our tests."], "structure": {"cell": {"a": 7.175, "c": 9.435}, "sites": [["Cs", "1a", 0, 0, 0], ["Cs", "2d", "1/3", "2/3", 0.3676], ["Li", "1b", 0, 0, 0.5], ["Mg", "2d", "1/3", "2/3", 0.777], ["Cl", "2d", "1/3", "2/3", 0.0187], ["Cl", "6i", 0.1622, 0.8378, 0.6739]], "relaxed_in": "r²SCAN+rVV10", "starting_structure": "a calculated one from the Alexandria database"}, "values": {"mean_charges_e": {"Cs": 0.87, "Li": 0.92, "Mg": 1.72, "Cl": -0.87}, "mean_basin_volumes_Å3": {"Cs": 37.9, "Li": 3.8, "Mg": 5.9, "Cl": 36.4}}, "ground_state": {"method": "r²SCAN+rVV10", "program": "our DFT code", "energy_above_hull_meV_per_atom": 54, "magnetic_order": "none"}, "run_times": {"this_property": ["Our DFT code, r²SCAN+rVV10 single point with Bader charges (14 atoms, 108 k-points): 49 s on 4 vCPUs (Intel Xeon)."]}}